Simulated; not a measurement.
{"formula": "MgTi5", "space_group": "Cm", "property": "electric field gradients and quadrupole couplings", "method": {"name": "r²SCAN", "program": "dft", "known_error": "In our tests on 74 crystals, none a known magnet or with a U, 83 quadrupole couplings lay typically 10% from the measured ones, but small ones can be far off, and in four salts with nearly degenerate d orbitals Fe's Mössbauer splittings were mostly 1.6 to 3 times too large."}, "notes": ["The gradients are for atoms at rest. Vzz is the tensor's principal value of largest size. A coupling is the size of eQVzz/h, for the isotope's tabulated quadrupole moment Q (Stone, IAEA, INDC(NDS)-0833, 2021). A site's number counts its element's sites in the structure's order.", "The gradients are those of the magnetic state, whose order, uneven filling of the orbitals or slight distortion can give a site a gradient or an asymmetry that the structure's symmetry forbids. Where it makes a site's atoms differ, the largest is given. An NQR line leaves out the hyperfine field of that order, which would split it."], "caution": "Some of these results are doubtful; see the notes after them.", "values": {"sites": {"Mg": {"Vzz_1e21_V_per_m2": 1.45, "asymmetry": 0.49, "isotope": "25Mg", "quadrupole_coupling_size_MHz": 6.96, "highest_NQR_line_MHz": 2.0}, "Ti1": {"Vzz_1e21_V_per_m2": 0.8, "asymmetry": 0.56, "Vzz_axis": "along a (towards a neighbouring Ti)", "isotope": "49Ti", "quadrupole_coupling_size_MHz": 4.76, "highest_NQR_line_MHz": 0.987}, "Ti2": {"Vzz_1e21_V_per_m2": 0.56, "asymmetry": 0.32, "Vzz_axis": "at 86° to its shortest bond (to Ti)", "isotope": "49Ti", "quadrupole_coupling_size_MHz": 3.37, "highest_NQR_line_MHz": 0.715}, "Ti3": {"Vzz_1e21_V_per_m2": -2.55, "asymmetry": 0.83, "Vzz_axis": "at 77° to its shortest bond (to Ti)", "isotope": "49Ti", "quadrupole_coupling_size_MHz": 15.2, "highest_NQR_line_MHz": 3.03}, "Ti4": {"Vzz_1e21_V_per_m2": 2.16, "asymmetry": 0.14, "Vzz_axis": "at 56° to its shortest bond (to Ti)", "isotope": "49Ti", "quadrupole_coupling_size_MHz": 12.9, "highest_NQR_line_MHz": 2.76}, "Ti5": {"Vzz_1e21_V_per_m2": 1.84, "asymmetry": 0.46, "Vzz_axis": "at 44° to its shortest bond (to Ti)", "isotope": "49Ti", "quadrupole_coupling_size_MHz": 11.0, "highest_NQR_line_MHz": 2.3}}}, "structure": {"cell": {"a": 11.008, "b": 2.856, "c": 7.078, "beta": 103.65}, "sites": [["Mg", "2a", 0, 0, 0], ["Ti", "2a", 0.0709, 0, 0.6232], ["Ti", "2a", 0.3293, 0, 0.6655], ["Ti", "2a", 0.3999, 0, 0.3133], ["Ti", "2a", 0.6782, 0, 0.3414], ["Ti", "2a", 0.7341, 0, 0.9669]], "relaxed_in": "r²SCAN", "starting_structure": "a calculated one from the Alexandria database"}, "ground_state": {"method": "r²SCAN", "program": "dft", "energy_above_hull_meV_per_atom": 96, "magnetic_order": "antiferromagnetic"}, "notes_on_the_results": {"notes": ["At Mg, a coarser mesh of k-points may change the gradient by up to a quarter, or by 0.04 × 10²¹ V/m² where it is small.", "Where the asymmetry is near 1, Vzz's sign and axis say little.", "The remaining notes are on the crystal's structure and ground state.", "Another structure of this formula, one from the Materials Project in space group P-6m2, lies 23 meV per atom below the crystal.", "DFT often gives a metal weak moments that the real one lacks, so this one's may not be real."]}, "run_times": {"this_property": ["r²SCAN single point with electric field gradients, 2 runs (12 atoms, spin-polarised): 4.8 min (432 k-points) and 5.2 min (864 k-points) on 16 vCPUs (Intel Xeon)."]}}